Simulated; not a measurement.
{"formula": "C6H22N2O6P2", "space_group": "P2_1/c", "property": "orbital make-up of the electronic states", "method": {"name": "r²SCAN+rVV10, with Löwdin's projections of the states", "program": "our DFT code", "known_error": "In our tests on 61 crystals, our DFT code and VASP agreed within 0.05 eV on a centre and 1 point on a share nine times in ten, but another choice of orbitals often changes a share by 10 to 60% of itself, and typically moves a centre by 0.1 eV, or by 0.3 for an early metal's d and 0.7 for a metal's p."}, "notes": ["Our DFT code projects the states on free atoms' orbitals, made orthogonal by Löwdin's method, and our own script averages over energy, so counts and shares are approximate.", "A shell's centre is the mean energy of the middle 80% of its filled states, over all its element's atoms, and its marks are the means around their 10% and 90% points. Its count includes its share of the bonds, so a formally empty shell has one too.", "What a shell has below the lowest energy that is counted, as in the 2s bands of N, O and F, is left out, so its count can be short.", "Energies are from the valence-band top, and states are counted down to −12 eV. A shell may have gaps between its marks, so its centre is a mean and needn't be a level. Weight in a distant band can pull a mark far out, and the centre too.", "The shares of the highest filled and the lowest empty state are means over any states that are degenerate with them. Those within 0.3 eV can differ, since a flatter band nearby can outweigh that state.", "The remaining notes are on the crystal's structure and ground state.", "In a crystal of molecules, the gap in r²SCAN+rVV10 was typically 35 to 45% narrower than by G₀W₀ in our tests."], "caution": "Some of these results are doubtful; see the notes after them.", "values": {"filled_shells": {"C 2p": {"electrons_per_atom": 3.1, "centre_eV": -3.58, "lower_mark_eV": -7.8, "upper_mark_eV": -1.2}, "H 1s": {"electrons_per_atom": 0.7, "centre_eV": -4.54, "lower_mark_eV": -9.0, "upper_mark_eV": -1.0}, "P 3p": {"electrons_per_atom": 1.5, "centre_eV": -4.76, "lower_mark_eV": -7.2, "upper_mark_eV": -2.2}, "O 2p": {"electrons_per_atom": 5.0, "centre_eV": -2.04, "lower_mark_eV": -6.4, "upper_mark_eV": -0.2}, "N 2p": {"electrons_per_atom": 4.0, "centre_eV": -6.12, "lower_mark_eV": -8.5, "upper_mark_eV": -2.3}}, "shares_within_0.3_eV_of_the_valence_band_top_percent": {"O 2p": 87, "H 1s": 5, "N 2p": 3, "C 2p": 3, "P 3p": 1, "the rest": 2}, "shares_within_0.3_eV_of_the_conduction_band_bottom_percent": {"H 1s": 29, "P 3p": 14, "C 2p": 11, "O 2p": 5, "N 2p": 1, "the rest": 40}, "shares_of_the_highest_filled_state_percent": {"O 2p": 88, "N 2p": 4, "C 2p": 3, "H 1s": 2, "P 3p": 1, "the rest": 2}, "shares_of_the_lowest_empty_state_percent": {"H 1s": 40, "C 2p": 11, "O 2p": 2, "P 3p": 1, "N 2p": 1, "the rest": 45}}, "structure": {"cell": {"a": 4.892, "b": 8.742, "c": 14.885, "beta": 107.2}, "sites": [["C", "4e", 0.003, 0.1262, 0.3926], ["C", "4e", 0.1079, 0.0122, 0.4729], ["C", "4e", 0.2224, 0.1543, 0.3408], ["H", "4e", 0.0797, 0.7318, 0.7678], ["H", "4e", 0.0489, 0.7351, 0.0796], ["H", "4e", 0.1516, 0.1148, 0.8071], ["H", "4e", 0.1957, 0.5849, 0.1574], ["H", "4e", 0.1541, 0.5979, 0.9449], ["H", "4e", 0.1183, 0.0269, 0.1126], ["H", "4e", 0.2622, 0.2176, 0.7274], ["H", "4e", 0.2572, 0.0526, 0.3031], ["H", "4e", 0.3092, 0.053, 0.5214], ["H", "4e", 0.4281, 0.188, 0.3892], ["H", "4e", 0.5529, 0.6704, 0.4877], ["P", "4e", 0.4698, 0.6254, 0.393], ["O", "4e", 0.179, 0.5503, 0.3707], ["O", "4e", 0.3152, 0.506, 0.6129], ["O", "4e", 0.4855, 0.7385, 0.8326], ["N", "4e", 0.1315, 0.2189, 0.7716]], "relaxed_in": "r²SCAN+rVV10", "starting_structure": "a measured one from the Crystallography Open Database"}, "ground_state": {"method": "r²SCAN+rVV10", "program": "our DFT code", "energy_above_hull_meV_per_atom": 69, "magnetic_order": "none"}, "notes_on_the_results": {"notes": ["The rest of the states lies in shells that aren't named, such as most elements' outer s, or in no orbital, as between the atoms. At the conduction-band bottom it is so large that the named shells are a poor description.", "The remaining notes are on the crystal's structure and ground state.", "Its volume ends 6% smaller than in the measured structure from which it began. The calculation leaves out thermal and zero-point expansion."]}, "run_times": {"this_property": ["Our DFT code, r²SCAN+rVV10 single point with density of states (76 atoms, 45 k-points, 336-point k-mesh for the density of states): 79 s on 16 vCPUs (AMD EPYC)."]}}